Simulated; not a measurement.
{"formula": "W2O4(PO4)", "space_group": "P2_12_12_1", "property": "plasma frequency and Fermi velocity", "method": {"name": "r²SCAN+U (U = 3 eV on W)", "program": "The DFT code and BoltzTraP2 26.3.1", "known_error": "In our tests on 28 metals, its plasma frequencies missed the measured ones by 13% in the median and were mostly too high, most of all in the magnets Fe and FeSn, at 1.7 and 2.6 times the measured."}, "notes": ["BoltzTraP2 interpolated the bands from 456 irreducible k-points. The sums over the Fermi surface are at 300 K, without spin–orbit coupling. The plasma frequency is Drude's, unscreened. All electrons are taken to have one mean free path λ, which isn't calculated. Correlations that make electrons heavier are left out.", "These figures depend on the U, and this method can leave a real Mott insulator metallic.", "These are the figures of the magnetic order that is given, and can change much with that order.", "The remaining notes are on the crystal's structure and ground state.", "The magnetic orders were compared without spin–orbit coupling, which is strong on W, and can change which is lowest.", "r²SCAN+U can choose the wrong magnetic order, or give one to a crystal that really has none.", "A U can give moments to a compound with one d electron that really has none, as it does the metal SrVO₃, and VO₂, whose ions really pair."], "caution": "Some of these results are doubtful; see the notes after them.", "values": {"plasma_frequency_eV": 2.46, "rms_fermi_velocity_1e5_m_per_s": 6.96, "resistivity_times_mean_free_path_1e-16_ohm_m2": 57.3, "lowest_plasma_frequency_eV": 0.19, "highest_plasma_frequency_eV": 3.13, "resistivity_times_mean_free_path_along_best_axis_1e-16_ohm_m2": 36.0, "resistivity_times_mean_free_path_along_worst_axis_1e-16_ohm_m2": null, "spin_polarisation_of_current_percent": 100}, "structure": {"cell": {"a": 5.296, "b": 6.606, "c": 17.438}, "sites": [["W", "4a", 0.2423, 0.0884, 0.4556], ["W", "4a", 0.2442, 0.7467, 0.6274], ["P", "4a", 0.2333, 0.4497, 0.312], ["O", "4a", 0.0233, 0.5617, 0.5874], ["O", "4a", 0.0235, 0.0529, 0.1789], ["O", "4a", 0.018, 0.9011, 0.4025], ["O", "4a", 0.0351, 0.7311, 0.0047], ["O", "4a", 0.052, 0.408, 0.8341], ["O", "4a", 0.2332, 0.6093, 0.7281], ["O", "4a", 0.2424, 0.2589, 0.3615], ["O", "4a", 0.2458, 0.9088, 0.5412]], "relaxed_in": "r²SCAN+U (U = 3 eV on W)", "starting_structure": "a measured one from the Crystallography Open Database"}, "ground_state": {"method": "r²SCAN+U", "program": "dft", "energy_above_hull_meV_per_atom": 0, "magnetic_order": "ferromagnetic", "kind_of_order_is_decided_in_this_method": false}, "notes_on_the_results": {"notes": ["The plasma frequency is 3.13 eV along a, 2.87 along b and 0.19 along c, with a root mean square of 2.46.", "The resistivity times λ is 36.0 × 10⁻¹⁶ Ω m² along a, 40.8 along b and 9000 along c, with a harmonic mean of 57.3. A product of over 999 isn't given as a value, since it is only rough, and the k-mesh's noise can make it far too low.", "The mean plasma frequency is 2.46 eV for the majority spin and 0.00 eV for the minority spin, which add in squares. In these sums the two spins have 0.07 and 0.00 states per eV and atom. With one relaxation time, the current's spin polarisation is 100%, in favour of the majority spin.", "A plasma frequency under 0.2 eV may be mostly the k-mesh's noise.", "The remaining notes are on the crystal's structure and ground state.", "The magnetic order is undecided, since the lowest states are too close to rank with confidence.", "The ground state's Fermi level lies about 1.1 eV above a gap of about 1.4 eV, with 4 electrons between them for every 44 atoms.", "The crystal comes out as a metal with its U, which suits insulators: a U favours moments, and an order of charges or orbitals that would open a gap can be missed."]}, "run_times": {"this_property": ["r²SCAN+U single point with band energies, 8 runs (44 atoms, 168 k-points, spin-polarised): from 3.3 min (bands at 33 k-points) to 8.2 min (bands at 320 k-points) on 16 vCPUs (AMD EPYC), summing to 51 min.", "BoltzTraP2, band interpolation and Boltzmann transport, 4 runs (44 atoms): from 3 s (8 bands, 33 irreducible k-points) to 4 s (10 bands, 456 irreducible k-points) on 4 vCPUs (AMD EPYC), summing to 15 s.", "Together these used 14 vCPU-hours."]}}